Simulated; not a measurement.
{"formula": "NbO2F", "space_group": "P2_12_12_1", "property": "spin–orbit splittings at the band edges", "method": {"name": "r²SCAN with spin–orbit coupling", "program": "dft", "known_error": "In our tests on 11 semiconductors with no atom heavier than tellurium, r²SCAN's split-off energies were typically 5% under the measured ones (in Carrier and Wei, arXiv:cond-mat/0403409), while its gaps are usually too narrow, and its spin splittings have had only one test against measurement (Sakano et al., arXiv:1205.3005)."}, "notes": ["The bands, and so the gap, were made self-consistent with spin–orbit coupling, with no atom moved.", "Coordinates of k are in the reciprocal axes of the conventional cell.", "The remaining notes are on the crystal's structure and ground state.", "In a wide-gap oxide of Ti, V, Nb, Ta, Mo or W, the gap in r²SCAN is typically 0 to 15% below the measured edge of absorption, by our tests."], "caution": "The crystal's structure or ground state is in some doubt; see the notes after the results.", "values": {"r²SCAN_gap_without_the_coupling_eV": 3.37, "r²SCAN_gap_with_the_coupling_eV": 3.33, "valence_top_at": "near k = (0, 0.33, 0)", "conduction_bottom_at": "near k = (0.46, 0, 0)", "valence_spin_splitting_meV": 3, "conduction_spin_splitting_meV": 33, "conduction_spin_splitting_coefficient_α_eV_Å": 0.31}, "measured": ["Measured on NbO2F (alloy, Pm-3m): band gap 3.1 eV (diffuse reflectance).", "Measured on NbO2F (alloy, Pm-3m): band gap 3.2 eV."], "structure": {"cell": {"a": 4.714, "b": 4.986, "c": 8.808}, "sites": [["Nb", "4a", 0.2104, 0.2657, 0.1528], ["O", "4a", 0.0021, 0.6192, 0.5022], ["O", "4a", -0.0058, 0.5667, 0.1851], ["F", "4a", 0.0021, 0.0509, 0.6903]], "relaxed_in": "r²SCAN", "starting_structure": "a calculated one from the Materials Project"}, "ground_state": {"method": "r²SCAN", "program": "dft", "energy_above_hull_meV_per_atom": 47, "magnetic_order": "none"}, "notes_on_the_results": {"notes": ["Without the coupling, neither edge is a threefold level that lies clear of the other bands, so no split-off energy is given.", "Spins at the valence edge: the band's two branches lie 3.0 meV apart. The edge is a valley away from the k-points at which time reversal makes them meet, so it has no linear coefficient.", "Spins at the conduction edge: the band's two branches lie 33 meV apart. The edge lies 0.056 Å⁻¹ from the zone-boundary point k = (0.5, 0, 0), where time reversal makes them meet, and 8.3 meV lower than the band there. Near that point they part by 2αk, with a linear coefficient α of 0.31 eV Å along [1 0 0] and next to nothing across it. The spins keep mostly to one axis, along [1 0 0]. Their component along it makes up 100% of their squared length, with each direction of k weighted by its splitting squared. Rashba's pattern makes up 0% of the spins' squared length, with the same weights.", "The remaining notes are on the crystal's structure and ground state.", "The crystal's relaxation moved far from the starting structure.", "The crystal lies 47 meV per atom above another structure of this formula, one from our own calculations in space group P3_121."]}, "run_times": {"this_property": ["r²SCAN+SOC single point with band energies (16 atoms, 48 k-points, with a search for the band edges over many further k-points): 52 s on 16 vCPUs (Intel Xeon)."]}}